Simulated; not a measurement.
{"formula": "TiV2Co", "space_group": "Immm", "property": "plasma frequency and Fermi velocity", "method": {"name": "r²SCAN", "program": "The DFT code and BoltzTraP2 26.3.1", "known_error": "In our tests on 28 metals, its plasma frequencies missed the measured ones by 13% in the median and were mostly too high, most of all in the magnets Fe and FeSn, at 1.7 and 2.6 times the measured."}, "notes": ["BoltzTraP2 interpolated the bands from 1634 irreducible k-points. The sums over the Fermi surface are at 300 K, without spin–orbit coupling. The plasma frequency is Drude's, unscreened. All electrons are taken to have one mean free path λ, which isn't calculated. Correlations that make electrons heavier are left out.", "These are the figures of the magnetic order that is given, and can change much with that order.", "The remaining notes are on the crystal's structure and ground state.", "r²SCAN puts the magnetic metals Cr, Fe and Co too low in energy beside many of their compounds, so one that has been made can seem unstable, most of all where that element is among its competing phases.", "r²SCAN can give a metal moments that are too large, or that the real one lacks, and can choose the wrong order."], "structure": {"cell": {"a": 2.979, "b": 4.051, "c": 8.792}, "sites": [["Ti", "2a", 0, 0, 0], ["V", "4j", 0.5, 0, 0.2593], ["Co", "2c", 0.5, 0.5, 0]], "relaxed_in": "r²SCAN", "starting_structure": "a calculated one from the Alexandria database"}, "values": {"plasma_frequency_eV": 4.64, "rms_fermi_velocity_1e5_m_per_s": 3.48, "resistivity_times_mean_free_path_1e-16_ohm_m2": 8.95, "lowest_plasma_frequency_eV": 3.99, "highest_plasma_frequency_eV": 5.01, "resistivity_times_mean_free_path_along_best_axis_1e-16_ohm_m2": 7.71, "resistivity_times_mean_free_path_along_worst_axis_1e-16_ohm_m2": 11.6, "spin_polarisation_of_current_percent": -10}, "ground_state": {"method": "r²SCAN", "program": "dft", "energy_above_hull_meV_per_atom": 71, "magnetic_order": "ferromagnetic"}, "notes_on_the_results": {"notes": ["The plasma frequency is 5.01 eV along a, 4.86 along b and 3.99 along c, with a root mean square of 4.64.", "The resistivity times λ is 7.71 × 10⁻¹⁶ Ω m² along a, 8.35 along b and 11.6 along c, with a harmonic mean of 8.95.", "The mean plasma frequency is 3.11 eV for the majority spin and 3.45 eV for the minority spin, which add in squares. In these sums the two spins have 0.65 and 0.26 states per eV and atom, with root-mean-square velocities of 2.76 and 4.82 × 10⁵ m/s. With one relaxation time, the current's spin polarisation is 10%, in favour of the minority spin."]}, "run_times": {"this_property": ["r²SCAN single point with band energies, 6 runs (4 atoms, 4,608 k-points, spin-polarised): from 11 s (bands at 320 k-points) to 25 s (bands at 817 k-points) on 16 vCPUs (AMD EPYC), summing to 1.8 min.", "BoltzTraP2, band interpolation and Boltzmann transport, 3 runs (4 atoms, 9 bands): from 11 s (578 irreducible k-points) to 21 s (1,634 irreducible k-points) on 4 vCPUs (Intel Xeon), summing to 45 s.", "Together these used 32 vCPU-minutes."]}}